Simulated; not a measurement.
{"formula": "YCo3O6", "space_group": "C2/m", "property": "point defect", "of": {"defect": "interstitial O"}, "method": {"name": "HSE06 supercell at one k-point, with the atoms held where r²SCAN left them after a search in PBEsol, and corrected for its size", "program": "VASP 6.6.1, with our DFT code for the band gap and the permittivities, and pydefect 0.10.1 for the correction"}, "notes": ["Charges from 0 to −2 were calculated, in a supercell of 80 atoms whose images lie 9.8 Å apart. There, at one mean-value k-point, away from Γ, VASP relaxed nine defect structures with PBEsol, and then, with r²SCAN, the best at each charge that the defect held. A relaxation stops, often at its first step in the second functional, once it is predicted to gain under 4 meV more in the first or 8 meV in the second, and that gain is counted. One that runs out of steps may have up to 50 meV left. The size correction (after Kumagai and Oba) uses a static permittivity of 11.2 to 11.6 by axis.", "Each charge's spin was chosen at a k-point that splits degenerate levels, and in PBEsol unless another came close there, so a higher one may be the true one. Only its likeliest places were calculated, so a lower one may have been missed. Only the nearest neighbours are listed, so longer bonds may be left out. The host's Co may turn high-spin beside a defect, which wasn't sought, so lower states may have been missed.", "HSE06 may make the gap of a non-magnetic compound of Co far too wide, as it does pyrite's by over 1 eV, so levels may lie nearer one edge or both than is given.", "The remaining notes are on the crystal's structure and ground state.", "The gap in r²SCAN is typically 20 to 30% too narrow, by our tests."], "caution": "Some of these results are doubtful; see the notes after them.", "values": {"host_band_gap_eV": 4.17, "stable_charges": [0, -1, -2], "further_charges_may_be_stable": true, "transition_levels": [{"charges": "0/-1", "above_valence_band_eV": 1.86, "below_conduction_band_eV": 2.31}, {"charges": "-1/-2", "above_valence_band_eV": 2.86, "below_conduction_band_eV": 1.31}]}, "structure": {"cell": {"a": 4.881, "b": 8.448, "c": 5.452, "beta": 107.28}, "sites": [["Y", "2a", 0, 0, 0], ["Co", "2d", 0, 0.5, 0.5], ["Co", "4h", 0, 0.1682, 0.5], ["O", "4i", 0.2277, 0, 0.6907], ["O", "8j", 0.2319, 0.3345, 0.6928]], "relaxed_in": "r²SCAN", "starting_structure": "a guess, made by putting other elements into another crystal's structure, and relaxing or resizing it with learned potentials"}, "ground_state": {"method": "r²SCAN", "program": "our DFT code", "energy_above_hull_meV_per_atom": 5, "magnetic_order": "none"}, "notes_on_the_results": {"notes": ["VASP then ran HSE06 on four of the defect's structures and on the perfect cell, with the atoms held. Those are the states that were stable in r²SCAN or might become so, and the hybrid hasn't tested any other charge. The valence-band top is the perfect cell's highest level, moved by r²SCAN's step from its k-point to the true top, and the gap of 4.2 eV is HSE06's by our DFT code.", "As the Fermi level rises through the gap, the defect's charge goes from 0 to −1, then −2. (0/−1) lies 1.86 eV above the valence-band top and 2.31 eV below the conduction-band bottom. (−1/−2) lies 2.86 eV above the valence-band top and 1.31 eV below the conduction-band bottom. No positive state was found to be stable in the gap.", "Counting from the valence-band top, the study from r²SCAN's energies, in the same gap, has (0/−1) at 2.09 eV; (−1/−2) at 2.69 eV.", "At a charge of −2, it has 3 Y at 2.26 Å and 6 O at 2.49 Å. At a charge of −1, with one unpaired electron and 67% of the atoms' spin on one O, it has 2 O at 2.08 Å and 2 Y at 2.20 Å. At a charge of 0, it has 2 O at 1.93 Å and 2 Y at 2.28 Å.", "At a charge of 0, HSE06 leaves a force of 1.4 eV/Å, net of any in the perfect cell, on an atom, so that state might gain up to some tenths of an eV by relaxing.", "No run was made at a positive charge, since the search stops where PBEsol shows no level of the defect's own for more holes, so such a state isn't ruled out."], "on_the_method": {"known_error": "This sort of defect wasn't checked systematically, but donors' levels deeper than 0.1 eV were 0.3 eV from measured ones on average, and anion vacancies' 0.5 eV."}}, "run_times": {"this_property": ["Our DFT code, r²SCAN single point (10 atoms, 100 k-points): 6 s on 4 vCPUs (Intel Xeon).", "Our DFT code, HSE06 single point with band energies (10 atoms, 100 k-points, bands at 9 k-points): 79 s on 16 vCPUs (Intel Xeon).", "Our DFT code, r²SCAN single point with band energies (10 atoms, 180 k-points, bands at 4 k-points): 9 s on 4 vCPUs (Intel Xeon).", "Our DFT code, r²SCAN DFPT Γ-point phonons, permittivity and Born charges with their ground state (10 atoms, 180 k-points, further k-points of its own for the field's response): 33 s on 16 vCPUs (Intel Xeon).", "pydefect, finite-size charge corrections, 12 runs: 2 to 3 s each on 4 vCPUs (AMD EPYC), summing to 26 s.", "Its runs, timed or not, include those on the perfect crystal, and the semilocal search for the defect's structures."]}}